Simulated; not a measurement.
{"formula": "VTe", "space_group": "P4/nmm", "property": "magnetic ground state among collinear orders", "method": {"name": "r²SCAN+rVV10", "program": "dft", "known_error": "On insulators without a U in our tests, it told rightly whether a magnet has a net moment or is an antiferromagnet in 124 of 135, missed measured ordered moments by 0.4 μB on average, and gave an order to 9 of 22 that really have none. Its competing phases and elements may have used one too. Put on one zero, their energies agreed within 0.13 meV per atom in nine of ten, but about one magnetic run in fifty ended in another state."}, "notes": ["The moments are spins alone, and a site's is that within a sphere whose radius is about 0.4 of its atom's shortest bond.", "The values with spin–orbit coupling rest on a further run, with no atom moved and the spins started along c. All the others leave it out.", "The ground state's two gaps alone don't show whether spin–orbit coupling has inverted the bands."], "caution": "Some of these results are doubtful; see the notes after them.", "values": {"magnetic_order": "antiferromagnetic", "kind_of_order_is_decided_in_this_method": true, "net_moment_μB_per_formula_unit": 0.0, "site_moments_μB": {"V": [1.75, -1.75]}, "with_spin_orbit": {"sizes_of_spin_moments_μB": {"V": 1.74}}, "without_it_on_the_same_k_points": {"sizes_of_spin_moments_μB": {"V": 1.75}}, "list_of_orders": [{"order": "the ground state's order (spins opposed in half of the V–V pairs at 2.75 Å, all at 3.89 Å and all at 6.71 Å)", "energy_meV_per_magnetic_atom": -184}, {"order": "spins opposed in half of the V–V pairs at 2.75 Å, all at 3.89 Å and none at 6.71 Å", "energy_meV_per_magnetic_atom": -183}, {"order": "spins opposed in all of the V–V pairs at 2.75 Å, none at 3.89 Å and none at 6.71 Å", "energy_meV_per_magnetic_atom": -167}, {"order": "spins opposed in all of the V–V pairs at 2.75 Å, none at 3.89 Å and all at 6.71 Å", "energy_meV_per_magnetic_atom": -167}, {"order": "parallel spins (0.8 μB on V)", "energy_meV_per_magnetic_atom": 0}]}, "structure": {"origin_choice": 2, "cell": {"a": 3.893, "c": 6.714}, "sites": [["V", "2a", 0.75, 0.25, 0], ["Te", "2c", 0.25, 0.25, 0.2773]], "relaxed_in": "r²SCAN+rVV10", "starting_structure": "a calculated one from the Alexandria database"}, "ground_state": {"method": "r²SCAN+rVV10", "program": "dft", "energy_above_hull_meV_per_atom": 307}, "notes_on_the_results": {"notes": ["By their coarse meshes of k-points, the list's energies can be several meV off.", "The crystal's relaxation began in space group Pmmn with 4 atoms in the primitive cell, and ended within 0.03 Å of the higher symmetry of space group P4/nmm.", "The crystal lies 307 meV per atom above another structure of this formula, in space group P6_3/mmc.", "Spins are opposed in half of the V–V pairs at 2.75 Å and in all at 3.89 Å. The spins form alternating (111) layers, 2.5 Å apart.", "This is the lowest state found from 25 collinear starts. The list's distances and energies, per V, are from rougher runs with fewer k-points, on one structure close to the final one. With the two compared states relaxed and with the full k-points, this state lies 113 meV per V below the state without moments. The list leaves out further states, from −114 up.", "In its magnetic order, a distortion strains the crystal by up to 0.7%, which is averaged out in the structure that is given.", "Calculated moments can open a gap as narrow as this crystal's in one that is really a metal, as r²SCAN's do in TaSe₂, though a real gap may also be wider."]}}